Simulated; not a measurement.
{"formula": "Sc2ZrRu", "space_group": "Immm", "property": "Bader charges", "method": {"name": "r²SCAN, with Bader's analysis of the density", "program": "our DFT code", "known_error": "In our tests on over 100 crystals, our DFT code's and VASP's mean charges of an element differed by 0.01 e in the median, and by about 0.3 e at most, in perchlorates, where our DFT code's match a calculation with all the electrons."}, "notes": ["A Bader charge is not an oxidation state: in a salt it's usually smaller, and in an alloy it also counts how the atoms share the space.", "Our own script averages the atoms' charges, and gives any maximum of the density on a bond between two like atoms of a non-metal or metalloid to those atoms.", "Electrons between the atoms, as in an electride, count as an atom's unless the density has a maximum there."], "structure": {"cell": {"a": 3.309, "b": 4.812, "c": 10.069}, "sites": [["Sc", "4i", 0, 0, 0.2903], ["Zr", "2b", 0, 0.5, 0.5], ["Ru", "2d", 0.5, 0, 0.5]], "relaxed_in": "r²SCAN", "starting_structure": "a calculated one from the Alexandria database"}, "values": {"mean_charges_e": {"Sc": 1.11, "Zr": 0.44, "Ru": -2.66}, "mean_basin_volumes_Å3": {"Sc": 13.5, "Zr": 22.3, "Ru": 30.8}}, "ground_state": {"method": "r²SCAN", "program": "our DFT code", "energy_above_hull_meV_per_atom": 32, "magnetic_order": "none"}, "run_times": {"this_property": ["Our DFT code, r²SCAN single point with Bader charges (4 atoms, 2,560 k-points): 21 s on 4 vCPUs (Intel Xeon)."]}}